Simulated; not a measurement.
{"formula": "HfW2O8", "space_group": "P2_13", "property": "point defect", "of": {"defect": "O vacancy", "site": ["O", "4a", 0.4834, 0.4834, 0.4834]}, "method": {"name": "HSE06 supercell at one k-point, with the atoms held where r²SCAN left them after a search in PBEsol, and corrected for its size", "program": "VASP 6.6.1, with our DFT code for the band gap and the permittivities, and pydefect 0.10.1 for the correction", "known_error": "Seven anion vacancies' levels were 0.5 eV from measured ones on average."}, "notes": ["In such a compound of W, HSE06's gap may be too wide as well as too narrow, and the levels' depths err with it.", "The remaining notes are on the crystal's structure and ground state.", "In a wide-gap oxide of Ti, V, Nb, Ta, Mo or W, the gap in r²SCAN is typically 0 to 15% below the measured edge of absorption, by our tests."], "structure": {"cell": {"a": 9.171}, "sites": [["Hf", "4a", 0.2515, 0.2515, 0.2515], ["W", "4a", 0.5913, 0.5913, 0.5913], ["W", "4a", 0.8509, 0.8509, 0.8509], ["O", "4a", 0.4834, 0.4834, 0.4834], ["O", "4a", 0.7418, 0.7418, 0.7418], ["O", "12b", 0.038, 0.8069, 0.8178], ["O", "12b", 0.0446, 0.3028, 0.188]], "relaxed_in": "r²SCAN", "starting_structure": "a calculated one from the Materials Project"}, "values": {"host_band_gap_eV": 5.44, "stable_charges": [2, 1, 0], "transition_levels": [{"charges": "+2/+1", "above_valence_band_eV": 3.67, "below_conduction_band_eV": 1.77}, {"charges": "+1/0", "above_valence_band_eV": 4.76, "below_conduction_band_eV": 0.68}]}, "ground_state": {"method": "r²SCAN", "program": "our DFT code", "energy_above_hull_meV_per_atom": 40, "magnetic_order": "none"}, "notes_on_the_results": {"notes": ["Charges from +2 to −2 were calculated, in a supercell of 88 atoms whose images lie 13.0 Å apart. There, at one mean-value k-point, away from Γ, VASP relaxed eleven defect structures with PBEsol, and then, with r²SCAN, the best at each charge that the defect held. A relaxation stops, often at its first step in the second functional, once it is predicted to gain under 4 meV more in the first or 8 meV in the second, and that gain is counted. One that runs out of steps may have up to 50 meV left. The size correction (after Kumagai and Oba) uses a static permittivity of 10.3. Of three sites it is on the one that is lowest at a charge of +2, by 0.12 and 2.96 eV in PBEsol. Its other charges were started only there, and on another site its levels may differ. Of the four sites that O has, only three were calculated.", "VASP then ran HSE06 on four of the defect's structures and on the perfect cell, with the atoms held. Those are the states that were stable in r²SCAN or might become so, and the hybrid hasn't tested any other charge. The valence-band top is the perfect cell's highest level, moved by r²SCAN's step from its k-point to the true top, and the gap of 5.4 eV is HSE06's by our DFT code. These values leave out spin–orbit coupling, which narrows the ground state's gap by 0.07 eV.", "As the Fermi level rises through the gap, the defect's charge goes from +2 to +1, then 0. (+2/+1) lies 3.67 eV above the valence-band top and 1.77 eV below the conduction-band bottom. (+1/0) lies 4.76 eV above the valence-band top and 0.68 eV below the conduction-band bottom. No negative state was found to be stable in the gap.", "Counting from the valence-band top, the study from r²SCAN's energies, in the same gap, has (+2/+1) at 3.24 eV; (+1/0) unsettled at 5.21 eV. That study's energy at a charge of +1 isn't plain r²SCAN's, whose self-interaction tends to spread a carrier. The trapped electron's energy is taken from its orbital, as calculated in the same structure without that carrier.", "At a charge of +2, its nearest W (at first 1.71 Å away) moves about 0.65 Å outwards. At a charge of +1, with one unpaired electron and 63% of the atoms' spin on one W, its nearest W (at first 1.71 Å away) moves about 0.6 Å outwards. At a charge of 0, its nearest W (at first 1.71 Å away) moves about 0.1 Å inwards.", "With self-interaction taken out, the study in r²SCAN traps an electron 2.20 eV from the conduction-band bottom, at a charge of +1. Methods can differ by half an eV or more on such a carrier, even on one structure."]}, "run_times": {"this_property": ["Our DFT code, HSE06 single point with band energies (44 atoms, 2×2×2 k-mesh, bands at 1 k-point): 3.5 min on 16 vCPUs (AMD EPYC).", "Our DFT code, r²SCAN single point with band energies (44 atoms, 32 k-points, bands at 4 k-points): 16 s on 16 vCPUs (AMD EPYC).", "Our DFT code, r²SCAN DFPT Γ-point phonons, permittivity and Born charges with their ground state (44 atoms, 3×3×3 k-mesh, further k-points of its own for the field's response): 4.9 min on 16 vCPUs (AMD EPYC).", "pydefect, finite-size charge corrections, 19 runs: 2 to 3 s each on 4 vCPUs, summing to 43 s.", "Its runs, timed or not, include those on the perfect crystal, and the semilocal search for the defect's structures."]}}